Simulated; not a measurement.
{"formula": "KCaRhH6", "space_group": "F-43m", "property": "effective masses", "method": {"name": "r²SCAN without spin–orbit coupling or phonons, as the bare bands' conductivity masses, averaged over each edge's carriers at 300 K", "program": "The DFT code and BoltzTraP2 26.3.1"}, "notes": ["The distance to the next band is the least at one k-point, among the states within 0.1 eV of the edge.", "Values are capped at 50 mₑ. A heavier mass is only rough, and the interpolation's noise can make it far too light.", "The remaining notes are on the crystal's structure and ground state.", "The gap in r²SCAN is typically 20 to 30% too narrow, by our tests."], "caution": "Some of these results are doubtful; see the notes after them.", "values": {"electron_mass_mₑ": 0.6, "electron_density_of_states_mass_mₑ": 1.2, "effective_density_of_conduction_states_at_300_K_per_cm3": 3.4e+19, "conduction_bottom_at": "X", "distance_to_the_next_conduction_band_eV": 2.17, "hole_mass_mₑ": 48, "hole_density_of_states_mass_mₑ": "over 50", "valence_top_at": "W", "distance_to_the_next_valence_band_eV": 0.0}, "structure": {"cell": {"a": 7.51}, "sites": [["K", "4a", 0, 0, 0], ["Ca", "4b", 0.5, 0.5, 0.5], ["Rh", "4c", 0.25, 0.25, 0.25], ["H", "24g", 0.0291, 0.25, 0.25]], "relaxed_in": "r²SCAN", "starting_structure": "a calculated one, made by putting other elements into a structure from the Materials Project or the Crystallography Open Database and relaxing it with the learned potential PET-OMat"}, "ground_state": {"method": "r²SCAN", "program": "dft", "energy_above_hull_meV_per_atom": 0, "magnetic_order": "none"}, "notes_on_the_results": {"notes": ["Holes, whose edge lies at W: 48.0 mₑ in all directions. Their density-of-states mass, with all bands and valleys, is 66 mₑ. At the edge's own wavevector, the next band lies 0.03 eV lower. Among the states within 0.1 eV of the edge, that vertical distance falls to zero.", "HSE06 puts the valence top at L, so the holes' masses may differ from these."], "on_the_method": {"known_error": "We have no test on bands as narrow as its holes', whose masses depend strongly on the functional, and whose real carriers often hop as small polarons."}}, "run_times": {"this_property": ["r²SCAN single point with band energies, 3 runs (9 atoms, 5×5×5 k-mesh): from 5 s (bands at 51 k-points) to 6 s (bands at 105 k-points) on 4 vCPUs (AMD EPYC), summing to 17 s.", "r²SCAN single point with band energies, 2 runs (9 atoms, 5×5×5 k-mesh, bands at 320 k-points): 4 to 9 s each on 16 vCPUs (AMD EPYC).", "BoltzTraP2, band interpolation and Boltzmann transport (9 atoms, 6 bands, 145 irreducible k-points): 10 s on 4 vCPUs (AMD EPYC).", "Together these used 5.3 vCPU-minutes."]}}